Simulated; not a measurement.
{"series": "Mg adatoms on faces of Ag", "what_changes": "the face", "about": "These values are gathered from the members' own records, and the series may have further members that aren't given here. A pair of members is compared in the methods that have both. The methods disagree on it if two put it in opposite orders, each by more than any stated margin, and it's otherwise too close to tell if one is within that margin. Signs are counted likewise. A percentage is null where the mean size is within the margin. Agreement between methods doesn't show that they're right.", "quantities": [{"quantity": "barrier for hopping, in the easiest direction, in eV", "methods_and_checks": ["Plane-wave PAW in the DFT code. Sites and paths were searched on a learned potential that was corrected to each member's first method, and were converged in every semilocal one, while any hybrid's values are single points. A barrier for hopping is the highest saddle on the lowest route that was found from the adatom's lowest site to a copy of it, less that site's energy. On flat faces, mostly of metals, r²SCAN+rVV10's barriers have a median error of 26% against 87 measurements, which misses our mark of 20%."], "members": [{"member": "Ag(100)", "r²SCAN+rVV10": 0.359, "PBEsol": 0.392, "RPBE": 0.347}, {"member": "Ag(110)", "r²SCAN+rVV10": 0.148, "PBEsol": 0.165, "RPBE": 0.138}, {"member": "Ag(111)", "r²SCAN+rVV10": 0.039, "PBEsol": 0.042, "RPBE": 0.032}], "agreement": {"margin": 0.02, "all methods": {"on_each_member's_sign": {"agree": 3, "disagree": 0}, "on_each_pair's_order": {"agree": 3, "disagree": 0}}, "PBEsol against r²SCAN+rVV10": {"on_each_member's_sign": {"agree": 3, "disagree": 0}, "on_each_pair's_order": {"agree": 3, "disagree": 0}, "mean_difference": 0.0177, "mean_absolute_difference_as_percent_of_the_mean_size": 9.7, "mean_absolute_difference_in_changes_between_members_as_percent_of_their_mean_size": 9.4}, "RPBE against r²SCAN+rVV10": {"on_each_member's_sign": {"agree": 3, "disagree": 0}, "on_each_pair's_order": {"agree": 3, "disagree": 0}, "mean_difference": -0.00967, "mean_absolute_difference_as_percent_of_the_mean_size": 5.3, "mean_absolute_difference_in_changes_between_members_as_percent_of_their_mean_size": 1.6}}}, {"quantity": "barrier for exchange with a surface atom, in eV", "methods_and_checks": ["Plane-wave PAW in the DFT code. Sites and paths were searched on a learned potential that was corrected to each member's first method, and were converged in every semilocal one, while any hybrid's values are single points. In an exchange the adatom takes a surface atom's place, and that atom becomes the adatom. On flat faces, mostly of metals, r²SCAN+rVV10's barriers have a median error of 26% against 87 measurements, which misses our mark of 20%."], "members": [{"member": "Ag(100)", "r²SCAN+rVV10": 0.611, "PBEsol": 0.639, "RPBE": 0.32}, {"member": "Ag(110)", "r²SCAN+rVV10": 0.185, "PBEsol": 0.212, "RPBE": 0.116}], "agreement": {"margin": 0.02, "all methods": {"on_each_member's_sign": {"agree": 2, "disagree": 0}, "on_each_pair's_order": {"agree": 1, "disagree": 0}}, "PBEsol against r²SCAN+rVV10": {"on_each_member's_sign": {"agree": 2, "disagree": 0}, "on_each_pair's_order": {"agree": 1, "disagree": 0}, "mean_difference": 0.0275, "mean_absolute_difference_as_percent_of_the_mean_size": 6.9, "mean_absolute_difference_in_changes_between_members_as_percent_of_their_mean_size": 0.2}, "RPBE against r²SCAN+rVV10": {"on_each_member's_sign": {"agree": 2, "disagree": 0}, "on_each_pair's_order": {"agree": 1, "disagree": 0}, "mean_difference": -0.18, "mean_absolute_difference_as_percent_of_the_mean_size": 45.2, "mean_absolute_difference_in_changes_between_members_as_percent_of_their_mean_size": 52.1}}}, {"quantity": "adsorption energy, in eV", "methods_and_checks": ["Plane-wave PAW in the DFT code. Sites and paths were searched on a learned potential that was corrected to each member's first method, and were converged in every semilocal one, while any hybrid's values are single points. An adsorption energy is from the clean slab and the free atom, and is negative where the atom binds. Against 26 measured adsorption energies of metal atoms, nearly all on metals, r²SCAN+rVV10's median error is 26% (0.53 eV; always guessing the measured median gives 15%), and it binds too strongly in 21. That misses our mark of 10%."], "members": [{"member": "Ag(100)", "r²SCAN+rVV10": -1.701, "PBEsol": -1.734, "RPBE": -1.115}, {"member": "Ag(110)", "r²SCAN+rVV10": -2.006, "PBEsol": -2.045, "RPBE": -1.36}, {"member": "Ag(111)", "r²SCAN+rVV10": -1.534, "PBEsol": -1.622, "RPBE": -0.894}], "agreement": {"margin": 0.02, "all methods": {"on_each_member's_sign": {"agree": 3, "disagree": 0}, "on_each_pair's_order": {"agree": 3, "disagree": 0}}, "PBEsol against r²SCAN+rVV10": {"on_each_member's_sign": {"agree": 3, "disagree": 0}, "on_each_pair's_order": {"agree": 3, "disagree": 0}, "mean_difference": -0.0533, "mean_absolute_difference_as_percent_of_the_mean_size": 3.1, "mean_absolute_difference_in_changes_between_members_as_percent_of_their_mean_size": 11.7}, "RPBE against r²SCAN+rVV10": {"on_each_member's_sign": {"agree": 3, "disagree": 0}, "on_each_pair's_order": {"agree": 3, "disagree": 0}, "mean_difference": 0.624, "mean_absolute_difference_as_percent_of_the_mean_size": 35.7, "mean_absolute_difference_in_changes_between_members_as_percent_of_their_mean_size": 12.7}}}]}